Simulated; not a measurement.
{"material": "amorphous Ba₀.₈Nb₀.₂O₁.₃ on GaN", "family": "amorphous insulators on GaN and silicon carbide", "design": {"channel": "GaN", "host": "Ba", "guest": "Nb", "share": 0.2, "nitrogen": 0}, "what": "one cell of amorphous Ba₀.₈Nb₀.₂O₁.₃", "formula": "Ba32Nb8O52", "method": "Quenched from the melt with the learned potential PET-MAD, which also gave the vibrations, and relaxed with its cell in r²SCAN (our DFT code). The gap with vibrations is from one snapshot, so its difference from the gap at rest is noisy. A gap is at Γ. It passes over one filled level for every 20 anions, and up to as many empty ones that are spread over fewer than ten atoms. Our DFT code is version 0.2.0, and VASP is version 6.6.1, in our patched build r10. PET-MAD gives forces in two ways, as the gradient of its energy and by a quicker direct prediction, which needn't agree with it. This cell was quenched with the gradient, and the glasses in the method's own check against measurements with the direct forces. The optical permittivity is from r²SCAN in VASP.", "check_against_measurements": {"summary": "Barriers for holes were compared with 18 photoemission values from three groups, mostly of simple oxides on GaN. A change of insulator within one group's values was 0.63 eV off, against 1.03 eV for predicting no change, but among the metal oxides alone it was hardly better than predicting no change. Barriers for electrons failed the same check (1.6 eV off, no better than no change), and oxynitrides, the interface's own dipole and the other properties are unchecked.", "properties": {"barrier for holes": {"bar": "missed, with an error in a change of 0.63 eV, where 0.5 was allowed and predicting no change gives 1.03", "least_change_taken_as_resolved": "0.65 eV"}}, "failed": {"barrier for electrons": "an error in a change of 1.63 eV, against a bar of 0.50 and 1.60 for predicting no change"}}, "known_limit": "Against 12 measured cases on GaN and SiC, ten of this method's conduction edges were within about 0.8 eV, as often high as low. MgO's was about 3 eV too low, and that of an oxide of Al and Ti 1.5 eV too high. So a change in the barrier for electrons between insulators was no better than predicting none.", "caveats": ["By our own rule, a cell is partly crystallised if its cations' strongest Bragg peak is over half a perfect crystal's. Glassy ones have 0.15 to 0.4 of it, and some lie between.", "The hybrid's gaps of these glasses can miss those of real films by about 2 eV either way. Silica's is 9.9 eV against a measured 8.9 (Afanas'ev and Stesmans, 2000), and MgO's barriers on GaN are 2.3 eV for holes and 0.1 for electrons, against a measured 1.2 and 2.8 (Supardan and colleagues, 2019)."], "quench_ps": 13.8, "partly_crystallised": false, "density_g_cm3": 4.923, "optical_permittivity_zz": 3.353, "gap_ev": {"r2scan": 3.031, "hse06": 3.901, "dielectric_dependent_pbe0": 5.014, "dielectric_dependent_pbe0_with_vibrations": 4.561}, "cations": {"Ba": {"anions_around": 5.625, "median_bond_angstrom": 2.737}, "Nb": {"anions_around": 4.375, "median_bond_angstrom": 1.867}}, "largest_force_left_ev_angstrom": 0.034, "structure_from_learned_potential": {"lattice_angstrom": [[12.678, 0.0, 0.0], [0.0, 12.678, 0.0], [0.0, 0.0, 12.678]], "sites_fractional": [["Ba", 0.8454, 0.8466, 0.8553], ["O", 0.5618, 0.4133, 0.0458], ["O", 0.6019, 0.4926, 0.7159], ["Ba", 0.0594, 0.089, 0.3856], ["Ba", 0.5033, 0.2537, 0.1568], ["O", 0.887, 0.5398, 0.0526], ["Ba", 0.2544, 0.3921, 0.0584], ["O", 0.0211, 0.2921, 0.3996], ["O", 0.6559, 0.306, 0.5778], ["O", 0.9972, 0.9394, 0.504], ["Nb", 0.3685, 0.1276, 0.5661], ["Ba", 0.2358, 0.6001, 0.3338], ["Nb", 0.0112, 0.3489, 0.2586], ["O", 0.3995, 0.1964, 0.6912], ["Ba", 0.4894, 0.9816, 0.3437], ["Ba", 0.5264, 0.3863, 0.4163], ["O", 0.4726, 0.7355, 0.0154], ["Ba", 0.4075, 0.0493, 0.9822], ["Ba", 0.2222, 0.2458, 0.8088], ["O", 0.7889, 0.4967, 0.5662], ["O", 0.1116, 0.0671, 0.8372], ["Ba", 0.7418, 0.4296, 0.1637], ["O", 0.3517, 0.2345, 0.9618], ["O", 0.1179, 0.244, 0.2144], ["O", 0.8952, 0.4392, 0.3134], ["O", 0.9954, 0.7672, 0.7128], ["O", 0.4291, 0.9932, 0.5726], ["Ba", 0.9943, 0.8804, 0.1508], ["Ba", 0.3159, 0.6667, 0.9044], ["Ba", 0.8087, 0.9256, 0.4043], ["Ba", 0.0784, 0.6192, 0.1093], ["Nb", 0.1521, 0.9482, 0.9142], ["O", 0.7921, 0.3688, 0.7723], ["O", 0.4906, 0.752, 0.2964], ["Ba", 0.0319, 0.1687, 0.0444], ["O", 0.1111, 0.4595, 0.2408], ["O", 0.664, 0.9809, 0.2805], ["Ba", 0.9435, 0.44, 0.8891], ["Ba", 0.3137, 0.822, 0.1416], ["Ba", 0.5079, 0.3332, 0.8677], ["O", 0.2271, 0.1347, 0.5322], ["O", 0.0699, 0.6324, 0.4545], ["O", 0.6584, 0.2848, 0.29], ["Ba", 0.6421, 0.0974, 0.6], ["O", 0.0994, 0.3238, 0.9423], ["O", 0.4357, 0.1896, 0.4496], ["O", 0.8156, 0.1046, 0.5099], ["O", 0.5189, 0.6191, 0.4984], ["O", 0.9, 0.7006, 0.1893], ["Ba", 0.6898, 0.6976, 0.6361], ["Ba", 0.4734, 0.5622, 0.1456], ["Nb", 0.8131, 0.6731, 0.0616], ["O", 0.4363, 0.9914, 0.1598], ["O", 0.6237, 0.9591, 0.9151], ["O", 0.9123, 0.2926, 0.1591], ["O", 0.8129, 0.8253, 0.0478], ["O", 0.6801, 0.6409, 0.1085], ["Ba", 0.1233, 0.8008, 0.5329], ["Ba", 0.5027, 0.8896, 0.7534], ["Ba", 0.7685, 0.1224, 0.1891], ["Ba", 0.0751, 0.4577, 0.5357], ["Nb", 0.7, 0.0862, 0.9147], ["O", 0.0948, 0.6287, 0.9021], ["O", 0.1549, 0.7716, 0.241], ["O", 0.7887, 0.6671, 0.9063], ["O", 0.2855, 0.8935, 0.8782], ["O", 0.7187, 0.8978, 0.6634], ["O", 0.2789, 0.6001, 0.0995], ["O", 0.829, 0.0734, 0.9826], ["O", 0.3928, 0.3882, 0.252], ["O", 0.9248, 0.0269, 0.26], ["Ba", 0.3911, 0.5523, 0.6555], ["Ba", 0.6099, 0.8534, 0.108], ["Ba", 0.8067, 0.2915, 0.4327], ["Nb", 0.5829, 0.6696, 0.3791], ["O", 0.208, 0.6697, 0.6981], ["O", 0.719, 0.129, 0.7779], ["O", 0.514, 0.7086, 0.7418], ["O", 0.6174, 0.5461, 0.3107], ["O", 0.1738, 0.9949, 0.051], ["O", 0.0406, 0.8575, 0.935], ["Ba", 0.8877, 0.6236, 0.3741], ["Ba", 0.5909, 0.6036, 0.9026], ["O", 0.2694, 0.457, 0.4916], ["Ba", 0.2589, 0.3016, 0.3675], ["Nb", 0.7131, 0.4148, 0.6617], ["Ba", 0.9119, 0.0202, 0.655], ["Nb", 0.0759, 0.6525, 0.7595], ["O", 0.7058, 0.7358, 0.4267], ["O", 0.3763, 0.4826, 0.8476], ["O", 0.0197, 0.525, 0.7165], ["O", 0.6113, 0.1726, 0.9924]]}, "structure_after_r2scan": {"lattice_angstrom": [[12.463, -0.126, -0.475], [-0.126, 13.06, 0.08], [-0.475, 0.08, 12.391]], "sites_fractional": [["Ba", 0.8521, 0.8931, 0.8812], ["O", 0.5605, 0.4077, 0.0586], ["O", 0.6548, 0.5183, 0.5961], ["Ba", 0.0459, 0.0975, 0.3858], ["Ba", 0.4934, 0.264, 0.1675], ["O", 0.8801, 0.5518, 0.0384], ["Ba", 0.2298, 0.3709, 0.0898], ["O", 0.0463, 0.3044, 0.4223], ["O", 0.6762, 0.2975, 0.5919], ["O", 0.0055, 0.8948, 0.4284], ["Nb", 0.3733, 0.1013, 0.5953], ["Ba", 0.2642, 0.5681, 0.3306], ["Nb", 0.0142, 0.3561, 0.2753], ["O", 0.359, 0.1339, 0.7391], ["Ba", 0.4727, 0.9455, 0.3366], ["Ba", 0.5447, 0.3898, 0.4292], ["O", 0.4562, 0.7276, 0.974], ["Ba", 0.3887, 0.0603, 0.977], ["Ba", 0.1858, 0.2128, 0.8341], ["O", 0.8742, 0.4155, 0.649], ["O", 0.0564, 0.0419, 0.8056], ["Ba", 0.7485, 0.4379, 0.1718], ["O", 0.3458, 0.2473, 0.9819], ["O", 0.1175, 0.2516, 0.2314], ["O", 0.9067, 0.4431, 0.3391], ["O", 0.0479, 0.8359, 0.7734], ["O", 0.462, 0.9878, 0.5874], ["Ba", 0.9943, 0.8725, 0.1954], ["Ba", 0.2994, 0.6159, 0.8886], ["Ba", 0.7984, 0.9181, 0.4088], ["Ba", 0.0756, 0.6243, 0.1063], ["Nb", 0.132, 0.9462, 0.8984], ["O", 0.7107, 0.4208, 0.8145], ["O", 0.5145, 0.7467, 0.2647], ["Ba", 0.0062, 0.1629, 0.0637], ["O", 0.1014, 0.4622, 0.2257], ["O", 0.649, 0.9791, 0.2848], ["Ba", 0.9344, 0.4526, 0.8775], ["Ba", 0.302, 0.8053, 0.0989], ["Ba", 0.5036, 0.3206, 0.8734], ["O", 0.2405, 0.0843, 0.5176], ["O", 0.0906, 0.6202, 0.43], ["O", 0.6645, 0.293, 0.3046], ["Ba", 0.6689, 0.0846, 0.6076], ["O", 0.0742, 0.3234, 0.9408], ["O", 0.4391, 0.2051, 0.5194], ["O", 0.8542, 0.0971, 0.4871], ["O", 0.4656, 0.6159, 0.4422], ["O", 0.9022, 0.6909, 0.1942], ["Ba", 0.7291, 0.7213, 0.6616], ["Ba", 0.4768, 0.5598, 0.1333], ["Nb", 0.8102, 0.6831, 0.0545], ["O", 0.4206, 0.9556, 0.1462], ["O", 0.6152, 0.9585, 0.904], ["O", 0.903, 0.2966, 0.1821], ["O", 0.8095, 0.8316, 0.0671], ["O", 0.6748, 0.6445, 0.0893], ["Ba", 0.1664, 0.7922, 0.4544], ["Ba", 0.4601, 0.8566, 0.7872], ["Ba", 0.7521, 0.1298, 0.2064], ["Ba", 0.0817, 0.4799, 0.5547], ["Nb", 0.6721, 0.0915, 0.9204], ["O", 0.0722, 0.6154, 0.8677], ["O", 0.1876, 0.7693, 0.2543], ["O", 0.7923, 0.7015, 0.897], ["O", 0.2676, 0.8938, 0.8778], ["O", 0.7822, 0.9192, 0.6607], ["O", 0.2726, 0.5759, 0.0856], ["O", 0.8149, 0.084, 0.9699], ["O", 0.3848, 0.39, 0.2717], ["O", 0.9338, 0.0511, 0.224], ["Ba", 0.4045, 0.566, 0.6309], ["Ba", 0.6012, 0.8498, 0.0987], ["Ba", 0.8303, 0.2882, 0.4557], ["Nb", 0.5817, 0.666, 0.3736], ["O", 0.1919, 0.6722, 0.6823], ["O", 0.6476, 0.1623, 0.7934], ["O", 0.5374, 0.7072, 0.7213], ["O", 0.6366, 0.5519, 0.3142], ["O", 0.1814, 0.0543, 0.9887], ["O", 0.0585, 0.8681, 0.9973], ["Ba", 0.8929, 0.6287, 0.3861], ["Ba", 0.5988, 0.5915, 0.8827], ["O", 0.2708, 0.4516, 0.5066], ["Ba", 0.2661, 0.2896, 0.4065], ["Nb", 0.7281, 0.4126, 0.6677], ["Ba", 0.9696, 0.9767, 0.6266], ["Nb", 0.0627, 0.6964, 0.7427], ["O", 0.6938, 0.7387, 0.4495], ["O", 0.4218, 0.49, 0.8188], ["O", 0.9509, 0.6536, 0.6487], ["O", 0.5974, 0.1526, 0.0252]]}, "run_times": ["r²SCAN and HSE06 on the channel's crystal in our DFT code (4 atoms): 11 s on 16 vCPUs (Intel Xeon).", "melt and quench of the insulator on the channel with PET-MAD, 10 runs (269 atoms): 1,080 to 2,506 s each on 16 vCPUs (AMD EPYC).", "r²SCAN relaxation of the stack in our DFT code, 10 runs (359 atoms): 585 to 1,638 s each on 16 vCPUs (Intel Xeon).", "melt, quench and vibrations of the glass with PET-MAD, on its energy's gradient, 6 runs (92 atoms): 3,452 to 3,531 s each on 4 vCPUs (AMD EPYC).", "r²SCAN relaxation of the glass in our DFT code, 6 runs (92 atoms): 336 to 816 s each on 16 vCPUs (AMD EPYC).", "levels of the glass in our DFT code, once with HSE06 and twice with dielectric-dependent PBE0, 6 runs (92 atoms): 296 to 708 s each on 16 vCPUs (AMD EPYC, Intel Xeon)."]}